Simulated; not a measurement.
{"material": "amorphous As₁₉Si₁₈Sb₅Se₅₈", "nominal_atomic_percent": {"As": 19.0, "Sb": 5.0, "Se": 58.0, "Si": 18.0}, "how_its_cells_were_made": "A learned potential (a NEP) cooled 6 melts of about 100 atoms (starting temperature 1200 K) at 0.7 K/ps, under 0.3 GPa, and another, PET-MAD, annealed them. VASP, in r²SCAN+rVV10 without spin, then relaxed each glass's atoms and volume at 0 K. The melts were cooled under a load, which was chosen to bring six trial glasses near their measured densities. So fast a quench leaves more disorder than a real glass has, and the composition may really crystallise or unmix.", "cell": "Number 4 of 6. One cell's values scatter about the glass's.", "atoms_in_the_cell": {"As": 19, "Sb": 5, "Se": 58, "Si": 18}, "structure": {"method": "A learned potential's quench, last relaxed in r²SCAN+rVV10 by our DFT code.", "cubic_cell_side_angstrom": 14.441, "positions_angstrom": {"As": [[8.88, 10.28, 5.5], [12.94, 10.54, 13.86], [4.09, 12.42, 13.8], [10.36, 5.34, 7.85], [6.43, 4.38, 12.44], [7.24, 5.3, 5.69], [5.45, 6.42, 13.49], [1.51, 8.33, 8.07], [2.16, 14.01, 14.41], [11.85, 4.05, 6.29], [6.07, 13.85, 14.0], [1.05, 1.44, 6.72], [13.86, 5.52, 6.1], [8.62, 8.44, 3.75], [10.3, 13.89, 11.8], [1.11, 3.71, 5.53], [0.77, 5.44, 2.42], [1.18, 3.24, 3.24], [11.23, 5.45, 10.18]], "Sb": [[6.47, 9.41, 11.5], [0.85, 8.87, 5.39], [12.24, 13.04, 5.26], [7.13, 3.59, 3.58], [10.77, 1.74, 9.09]], "Se": [[10.31, 5.69, 1.5], [6.57, 2.94, 14.37], [9.24, 8.61, 14.3], [13.43, 0.79, 4.39], [3.73, 13.43, 9.52], [4.87, 13.26, 3.12], [9.51, 8.67, 10.72], [13.01, 9.62, 6.47], [1.85, 2.16, 8.86], [3.26, 0.62, 6.03], [3.07, 9.95, 2.03], [3.43, 5.29, 14.16], [3.26, 1.44, 1.06], [4.54, 3.46, 3.41], [7.13, 1.37, 5.01], [1.09, 7.73, 12.28], [10.89, 9.06, 3.21], [10.49, 11.62, 9.09], [9.03, 3.38, 8.08], [12.89, 2.64, 7.89], [10.08, 14.18, 6.23], [13.0, 8.04, 0.25], [6.82, 14.01, 11.71], [11.95, 13.32, 1.47], [11.31, 3.23, 11.12], [2.95, 4.95, 6.47], [8.66, 5.2, 12.66], [0.49, 4.27, 12.37], [3.75, 1.76, 11.99], [13.43, 6.17, 9.51], [5.63, 6.87, 4.83], [13.39, 6.18, 3.86], [5.68, 1.8, 8.82], [1.13, 10.5, 9.07], [9.71, 0.89, 13.63], [8.81, 8.67, 7.25], [12.7, 14.08, 12.27], [9.73, 11.75, 12.83], [11.96, 6.77, 12.77], [12.91, 10.19, 11.48], [6.6, 11.09, 5.47], [13.43, 13.21, 7.57], [6.51, 7.18, 10.14], [10.15, 1.9, 2.99], [9.26, 6.42, 4.93], [6.56, 10.55, 1.66], [1.39, 13.23, 2.13], [13.85, 9.98, 2.48], [3.91, 8.3, 7.8], [8.76, 13.0, 2.88], [6.74, 10.98, 9.45], [3.85, 9.25, 11.44], [6.56, 6.33, 1.2], [12.99, 2.16, 0.81], [2.69, 6.77, 3.12], [1.55, 11.37, 5.5], [0.82, 10.95, 13.68], [3.29, 5.53, 10.28]], "Si": [[0.05, 11.21, 7.2], [4.27, 7.6, 9.93], [3.66, 0.88, 8.23], [1.12, 11.03, 1.53], [10.86, 7.89, 1.27], [3.93, 5.4, 4.44], [4.53, 11.62, 1.54], [5.07, 0.49, 10.61], [8.59, 6.41, 0.16], [8.77, 10.07, 9.03], [2.23, 5.74, 12.29], [9.03, 0.37, 4.29], [4.9, 1.47, 13.93], [11.87, 0.44, 14.22], [13.92, 6.24, 11.73], [6.76, 12.04, 3.41], [12.17, 0.89, 2.53], [10.7, 10.58, 11.13]]}}, "density": {"method": "The volume that VASP's r²SCAN+rVV10 gave after the learned potential's quench.", "known_error": "It was about 4% under the measured density in 32 chalcogenide glasses and films.", "g_per_cm3": 3.92}, "thermal_conductivity": {"method": "Calculated by the harmonic theory of Allen and Feldman, in r²SCAN+rVV10 without spin, by our plane-wave PAW DFT code. That relaxed the cell's atoms again at its volume, to 0.003 eV/Å, and found its force constants by perturbation theory, at 300 eV and Γ. They were interpolated to 4×4×4 wavevectors, with the long-ranged forces of the Born charges. A mode's diffusivity sums its couplings to the others by the heat flux, and we gave that sum's delta function a Gaussian's standard deviation of 0.46 meV, which is four spacings of the lower half of the modes. The modes have Bose–Einstein statistics, and the structure is frozen at every temperature. Anharmonicity, the long free paths of sound waves, any electrons' heat and a film's interfaces are left out.", "known_error": "It usually reads low, and it failed its check on changes. For about 35 chalcogenide glasses and films at room temperature, it gave a median of about 0.75 of the measured value, and 0.6 to 1.15 for eight in ten. Most bulk selenides read about 0.7, as did Ge₂Sb₂Te₅, the best-measured film, while one laboratory's films and two Te-rich glasses mostly read high. It followed the changes among bulk Ge–Ga–Se glasses, but among like tellurides it did worse than assuming none. Other temperatures are unchecked, and many such glasses soften or crystallise below 600 K.", "at_300_k_w_per_m_k": 0.137, "along_x_y_and_z_at_300_k_w_per_m_k": [0.167, 0.108, 0.136], "by_temperature_w_per_m_k": {"100 K": 0.121, "150 K": 0.129, "200 K": 0.133, "250 K": 0.136, "300 K": 0.137, "400 K": 0.139, "500 K": 0.139, "600 K": 0.14}}, "dielectric_response": {"method": "Perturbation theory in r²SCAN+rVV10 by our DFT code, on one shifted k-point, with the ions' part from the harmonic modes at Γ. One soft mode can dominate that part in a cell.", "known_error": "These weren't checked against measurements, and defect levels in a quenched cell's gap can inflate them. In 99 chalcogenide cells the electronic constant was a median 6% above that of a method in VASP, and the static one 9%.", "electronic_dielectric_constant": 6.28, "static_dielectric_constant": 9.53, "mean_born_charges_e": {"As": 0.82, "Sb": 1.99, "Se": -1.16, "Si": 2.33}}, "run_times": ["r²SCAN+rVV10 relaxation, perturbation theory with a field and Allen–Feldman sums in our DFT code (100 atoms): 1,011 s on 16 vCPUs (AMD EPYC)."]}